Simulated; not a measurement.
{"formula": "CsGd2Ag3Se5", "space_group": "Cmcm", "property": "band gap and magnetic moments under pressure", "method": {"name": "r²SCAN+rVV10, from cells of slightly less and more volume with the shape and atoms relaxed, at 0 K", "program": "dft", "known_error": "In our tests of r²SCAN on nine mostly stiff crystals without moments, the gap's dE/d ln V was on average 1.0 eV from the measured one and its dE/dP 7 meV per GPa, though a soft crystal's error per GPa can be many times that, and those tests say nothing of a magnet's slopes."}, "notes": ["The remaining notes are on the crystal's structure and ground state.", "The gap in r²SCAN+rVV10 is typically 20 to 30% too narrow, by our tests.", "r²SCAN+rVV10 can choose the wrong magnetic order, or give one to a crystal that really has none."], "caution": "Some of these results are doubtful; see the notes after them.", "values": {"gap_slope_with_pressure_meV_per_GPa": 10.8, "gap_slope_with_log_volume_eV": -0.52, "least_direct_gap_slope_with_log_volume_eV": -0.52, "log_moment_slope_with_log_volume": 0.01, "hydrostatic_bulk_modulus_GPa": 47.8}, "structure": {"cell": {"a": 4.292, "b": 15.385, "c": 17.515}, "sites": [["Cs", "4c", 0, 0.0611, 0.25], ["Ag", "4c", 0, 0.3437, 0.25], ["Ag", "8f", 0, 0.4174, 0.5396], ["Gd", "8f", 0, 0.1929, 0.5952], ["Se", "4c", 0, 0.7468, 0.25], ["Se", "8f", 0, 0.1797, 0.07], ["Se", "8f", 0, 0.4326, 0.1171]], "relaxed_in": "r²SCAN+rVV10", "starting_structure": "a measured one from the Crystallography Open Database"}, "ground_state": {"method": "r²SCAN+rVV10", "program": "dft", "energy_above_hull_meV_per_atom": 0, "band_gap_eV": 1.6, "magnetic_order": "antiferromagnetic"}, "notes_on_the_results": {"notes": ["With 2% less and more volume (steps of 0.02 in ln V), and the shape and atoms relaxed, in the same magnetic order, the pressure changes by +1.00 and −0.91 GPa, which is a bulk modulus of 47.8 GPa. Each 1% of volume changes a by 0.27%, b by 0.35% and c by 0.38%.", "The r²SCAN+rVV10 gap changes by +10 meV when squeezed and by −11 meV when stretched, so dE/d ln V is −0.52 eV and dE/dP is 10.8 meV per GPa.", "The gap stays direct, so the least direct gap has nearly the same slope.", "The integral of the spin density's size, which is 1.30 μB per atom, changes by −0.01% when squeezed and by +0.02% when stretched, so d ln m/d ln V is 0.01.", "A slope of under 1 eV in the volume is within the method's error, so even its sign is unsure."]}, "run_times": {"this_property": ["r²SCAN+rVV10 relaxation in a fixed cell, 7 runs (44 atoms, 40 k-points, spin-polarised): from 2.8 min (3 steps) to 9.5 min (4 steps) on 16 vCPUs, summing to 31 min.", "r²SCAN+rVV10 single point with band energies, 3 runs (44 atoms, 40 k-points, bands at 40 k-points, spin-polarised): 1.7 to 3.9 min each on 16 vCPUs, summing to 8.4 min.", "Together these used 10 vCPU-hours."]}}